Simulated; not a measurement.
{"material": "Ga0.75Sc0.25N with Al on 8.33% of the cation sites, stress-free", "wanted": "its permittivity, stiffness and piezoelectric constants", "series": ["Ga0.75Sc0.25N with 4 X on cation sites, in a cell of 48 formula units, stress-free: the element X changes", "Ga0.75Sc0.25N with n Al on cation sites, in a cell of 48 formula units, stress-free: the number n changes"], "method": "Plane-wave PAW DFT in our DFT code, at 0 K, in a neutral periodic cell of 48 formula units, Ga32Sc12Al4N48, with a smooth cutoff centred at 570 eV (510 in HSE06). Structures were searched with the learned potential PET-MAD, and relaxed on the forces of r²SCAN+rVV10. The cations are in one fixed quasi-random arrangement. The cell's a and c are relaxed, and it keeps its hexagonal shape. Values in r²SCAN, PBEsol, LDA and HSE06 are each relaxed again in that functional, on its own lattice. Gaps are between the last filled and the first empty level on four k-points that include Γ, after a search for lower electronic states. Optical permittivities and Born charges are by perturbation theory, on k-points that our DFT code refines. The ions' harmonic response, the stiffness and the Berry phases are by finite differences on a shifted 2×2×2 k-mesh, and in HSE06 on those four points.", "definitions": "Permittivities are relative and at fixed strain, stiffnesses are at fixed field, and piezoelectric constants are the proper ones. All are those of one domain, with no part from moving walls, hopping defects or a change of phase. Axis 3 is c, from a cation to the anion that it bonds along c, and the tensors are averaged about it. d33f = e33/C33 and e31f = e31 − e33·C13/C33 are a clamped film's, kt² = e33²/(e33² + ε₀·ε33·C33), and the sound speed is the longitudinal one at open circuit. The effective polar frequency is that at which one vibration with all the Born charges' strength would give the ions' part of the permittivity. The shifts are means along axis 3, for a field or a strain along it, and linearity is tested only there. Coordinations are Hoppe's effective ones.", "known_errors": ["Mean errors of r²SCAN+rVV10 against measurements at room temperature, with marks that were set beforehand: undoped wurtzites' stiffness, 5% on 15 values (mark 10%); undoped wurtzites' piezoelectric constants, 17% on 6 values (mark 20%); undoped wurtzites' static permittivity, 8% on 5 values (mark 15%); d33 in wurtzite alloys other than AlScN, 57% on 4 values (mark 30%), which misses; their gain in d33, 37% on 6 changes with doping (mark 50%); wurtzites' optical permittivity, 12% on 11 values (mark 10%) and 37% on 5 changes with doping (mark 50%), which misses.", "For GaN alone, the sizes were off by these amounts: static permittivity +0 to +1% (2 values); stiffness −2 to +5% (5 values); optical permittivity +1% (1 value).", "Most alloys' measured values are films' or resonators', and laboratories differ by up to about half, so that error may not all be the method's. Strained films, GaN's piezoelectric constants and hosts other than AlN, GaN and ZnO weren't checked against measurements.", "Against denser k-meshes, in three alloys, the semilocal permittivities, stiffnesses and e33 moved by 0.2% at most, and the shears' e by under 2%.", "In 8 polar cells VASP, along our DFT code's patterns of shifts, differed on average by 12.6% in the ions' part of ε33, 1.2% in e33 and 0.3% in C33.", "In 12 nitride alloys, the standard deviation between two or three quasi-random arrangements was 0 to 8% in e33, 1 to 12% in d33f and 0 to 5% in ε33."], "phases": {"wurtzite": {"static_permittivity_33": {"r²SCAN+rVV10": 12.44, "r²SCAN": 12.5, "PBEsol": 13.15, "LDA": 12.79, "HSE06": 12.09}, "static_permittivity_11": {"r²SCAN+rVV10": 10.23, "r²SCAN": 10.3, "PBEsol": 10.82, "LDA": 10.51, "HSE06": 9.92}, "optical_permittivity_33": {"r²SCAN+rVV10": 5.73, "r²SCAN": 5.71, "PBEsol": 6.23, "LDA": 6.12, "HSE06": 5.36}, "optical_permittivity_11": {"r²SCAN+rVV10": 5.57, "r²SCAN": 5.55, "PBEsol": 6.03, "LDA": 5.93, "HSE06": 5.22}, "e33_C_per_m2": {"r²SCAN+rVV10": 1.6, "r²SCAN": 1.51, "PBEsol": 1.57, "LDA": 1.68, "HSE06": 1.54}, "e31_C_per_m2": {"r²SCAN+rVV10": -0.55, "r²SCAN": -0.51, "PBEsol": -0.54, "LDA": -0.58, "HSE06": -0.52}, "e15_C_per_m2": {"r²SCAN+rVV10": -0.27, "r²SCAN": -0.25, "PBEsol": -0.27, "LDA": -0.29, "HSE06": -0.26}, "d33_pm_per_V": {"r²SCAN+rVV10": 9.4, "r²SCAN": 8.7, "PBEsol": 9.9, "LDA": 10.3, "HSE06": 8.8}, "d31_pm_per_V": {"r²SCAN+rVV10": -3.8, "r²SCAN": -3.5, "PBEsol": -4.0, "LDA": -4.1, "HSE06": -3.5}, "d15_pm_per_V": {"r²SCAN+rVV10": -3.3, "r²SCAN": -3.0, "PBEsol": -3.4, "LDA": -3.6, "HSE06": -2.9}, "d33f_pm_per_V": {"r²SCAN+rVV10": 6.0, "r²SCAN": 5.66, "PBEsol": 6.23, "LDA": 6.33, "HSE06": 5.7}, "e31f_C_per_m2": {"r²SCAN+rVV10": -1.28, "r²SCAN": -1.18, "PBEsol": -1.27, "LDA": -1.38, "HSE06": -1.2}, "thickness_coupling_kt2_percent": {"r²SCAN+rVV10": 8.0, "r²SCAN": 7.2, "PBEsol": 7.8, "LDA": 8.6, "HSE06": 7.6}, "C33_GPa": {"r²SCAN+rVV10": 267, "r²SCAN": 267, "PBEsol": 252, "LDA": 265, "HSE06": 270}, "C11_GPa": {"r²SCAN+rVV10": 305, "r²SCAN": 303, "PBEsol": 289, "LDA": 306, "HSE06": 310}, "C12_GPa": {"r²SCAN+rVV10": 143, "r²SCAN": 139, "PBEsol": 137, "LDA": 148, "HSE06": 140}, "C13_GPa": {"r²SCAN+rVV10": 122, "r²SCAN": 118, "PBEsol": 117, "LDA": 126, "HSE06": 119}, "C44_GPa": {"r²SCAN+rVV10": 83, "r²SCAN": 84, "PBEsol": 78, "LDA": 81, "HSE06": 87}, "sound_speed_along_c_km_per_s": {"r²SCAN+rVV10": 7.5, "r²SCAN": 7.5, "PBEsol": 7.29, "LDA": 7.4, "HSE06": 7.55}, "gap_eV": {"r²SCAN+rVV10": 2.98, "r²SCAN": 2.99, "PBEsol": 2.52, "LDA": 2.73, "HSE06": 3.78}, "lattice_constants_A": {"r²SCAN+rVV10": [3.262, 5.171], "r²SCAN": [3.268, 5.185], "PBEsol": [3.264, 5.175], "LDA": [3.235, 5.127], "HSE06": [3.267, 5.179]}, "what_explains_them_in_r²SCAN+rVV10": {"c_over_a": 1.585, "mean_u": 0.3843, "least_and_most_buckling_of_a_column_A": [0.46, 0.66], "volume_per_cation_site_A3": 23.83, "density_g_per_cm3": 5.156, "by_element": {"Ga": {"coordination": 4.0, "bond_A": 1.955, "bader_charge_e": 1.65, "born_charge_11_33_e": [2.68, 2.78], "shift_against_N_pm_per_MV_per_cm": 0.26, "shift_against_N_pm_per_percent_of_strain": 0.84}, "Al": {"coordination": 4.0, "bond_A": 1.905, "bader_charge_e": 2.49, "born_charge_11_33_e": [2.68, 2.79], "shift_against_N_pm_per_MV_per_cm": 0.25, "shift_against_N_pm_per_percent_of_strain": 0.84}, "Sc": {"coordination": 4.0, "bond_A": 2.075, "bader_charge_e": 1.89, "born_charge_11_33_e": [3.01, 3.3], "shift_against_N_pm_per_MV_per_cm": 0.41, "shift_against_N_pm_per_percent_of_strain": 2.36}, "N": {"coordination": 3.9, "bond_A": 1.973, "bader_charge_e": -1.78, "born_charge_11_33_e": [-2.76, -2.91]}}, "largest_shear_stress_that_the_held_shape_leaves_GPa": 0.4, "effective_polar_frequency_11_33_per_cm": [552, 485], "ions'_part_of_the_permittivity_33": {"linear": 6.72, "between fields of ±1 MV/cm": 6.72}, "with_the_ions_clamped": {"e33_C_per_m2": -0.84, "C33_GPa": 384}, "ions'_part_of_e33_C_per_m2": {"linear": 2.45, "between strains of ±0.5%": 2.44}}}}, "changes": {"from": "GaN with Sc on 25% of the cation sites, stress-free", "the wurtzite phase's static permittivity along c": {"r²SCAN+rVV10": -0.06, "r²SCAN": -0.07, "PBEsol": -0.06, "LDA": -0.03, "HSE06": -0.04, "methods_agree_on_the_sign": "too close to tell"}, "the wurtzite phase's e33, in C/m²": {"r²SCAN+rVV10": 0.08, "r²SCAN": 0.08, "PBEsol": 0.09, "LDA": 0.1, "HSE06": 0.09, "methods_agree_on_the_sign": "yes"}, "the wurtzite phase's d33 with its plane clamped, in pm/V": {"r²SCAN+rVV10": 0.36, "r²SCAN": 0.36, "PBEsol": 0.45, "LDA": 0.46, "HSE06": 0.37, "methods_agree_on_the_sign": "yes"}, "the wurtzite phase's thickness coupling kt², in %": {"r²SCAN+rVV10": 0.8, "r²SCAN": 0.8, "PBEsol": 1.0, "LDA": 1.1, "HSE06": 0.9, "methods_agree_on_the_sign": "yes"}, "the wurtzite phase's C33, in GPa": {"r²SCAN+rVV10": -2, "r²SCAN": -3, "PBEsol": -4, "LDA": -4, "HSE06": -3, "methods_agree_on_the_sign": "yes"}}, "r²SCAN+rVV10_structure_of_the_wurtzite_phase": {"cell_A": [[9.786, 0.0, 0.0], [0.0, 11.3, 0.0], [0.0, 0.0, 10.342]], "fractional_positions": {"Ga": "0.9985 0.0039 0.0002; 0.1625 0.2523 0.0001; 0.9993 0.1645 0.2515; 0.1620 0.4146 0.2485; 0.9947 0.0010 0.5024; 0.1560 0.2533 0.5026; 0.9954 0.1704 0.7517; 0.9989 0.4989 0.9987; 0.1581 0.9171 0.2547; 0.9953 0.4990 0.5040; 0.1573 0.7511 0.5033; 0.9927 0.6633 0.7484; 0.1602 0.9192 0.7483; 0.3302 0.1728 0.2592; 0.5043 0.4113 0.2544; 0.5076 0.2487 0.5012; 0.3333 0.4967 0.0033; 0.5021 0.7473 0.9975; 0.5060 0.9197 0.2549; 0.5088 0.7496 0.5039; 0.5031 0.9140 0.7477; 0.8349 0.2507 0.9997; 0.6695 0.1621 0.2555; 0.6730 0.9978 0.5041; 0.8338 0.2504 0.5043; 0.6745 0.1661 0.7492; 0.8370 0.7478 0.0018; 0.8374 0.9173 0.2527; 0.6755 0.5009 0.5055; 0.8344 0.7495 0.5006; 0.6757 0.6687 0.7540; 0.8389 0.9149 0.7499", "Al": "0.1590 0.4171 0.7513; 0.0021 0.6694 0.2524; 0.8374 0.4179 0.7535; 0.6669 0.5012 0.9977", "Sc": "0.1571 0.7505 0.9948; 0.3304 0.0010 0.0064; 0.5021 0.2548 0.0010; 0.3329 0.9960 0.4850; 0.3278 0.1652 0.7391; 0.5042 0.4191 0.7424; 0.3313 0.6705 0.2463; 0.3284 0.4960 0.4902; 0.3318 0.6673 0.7435; 0.6721 0.9959 0.9945; 0.8362 0.4146 0.2450; 0.6691 0.6686 0.2436", "N": "0.9995 0.0023 0.1899; 0.1632 0.2492 0.1909; 0.9965 0.1650 0.4409; 0.1496 0.4126 0.4356; 0.9976 0.0057 0.6905; 0.1513 0.2596 0.6905; 0.9983 0.1690 0.9409; 0.1648 0.4172 0.9377; 0.0091 0.5112 0.1873; 0.1547 0.7551 0.1954; 0.9975 0.6632 0.4380; 0.1500 0.9124 0.4418; 0.9983 0.4969 0.6948; 0.1517 0.7541 0.6939; 0.9879 0.6579 0.9347; 0.1579 0.9242 0.9362; 0.3314 0.0026 0.2152; 0.5016 0.2450 0.2035; 0.3303 0.1800 0.4507; 0.5144 0.4139 0.4463; 0.3327 0.9870 0.6879; 0.5109 0.2435 0.6901; 0.3261 0.1726 0.9402; 0.5044 0.4288 0.9420; 0.3345 0.4883 0.1979; 0.5001 0.7620 0.1852; 0.3327 0.6774 0.4516; 0.5159 0.9113 0.4423; 0.3177 0.4920 0.6892; 0.5143 0.7500 0.6917; 0.3366 0.6618 0.9489; 0.4977 0.9085 0.9353; 0.6702 0.9992 0.1963; 0.8336 0.2394 0.1885; 0.6711 0.1632 0.4450; 0.8338 0.4147 0.4456; 0.6718 0.9989 0.6950; 0.8337 0.2565 0.6936; 0.6754 0.1699 0.9363; 0.8299 0.4176 0.9413; 0.6595 0.4947 0.1803; 0.8480 0.7537 0.1909; 0.6703 0.6638 0.4446; 0.8347 0.9150 0.4421; 0.6851 0.5051 0.6945; 0.8352 0.7520 0.6891; 0.6706 0.6641 0.9468; 0.8463 0.9091 0.9376"}}, "run_times": ["one phase's search with PET-MAD, and its r²SCAN+rVV10 relaxations in our DFT code, 2 runs (96 atoms): 145 to 194 s each on 8 vCPUs (AMD EPYC).", "r²SCAN+rVV10 relaxations and responses to fields and strains, for 1 phase, in our DFT code (96 atoms): 116 s on one H200.", "the phases relaxed again in r²SCAN, in our DFT code, with steps from PET-MAD (96 atoms): 52 s on 8 vCPUs (AMD EPYC).", "r²SCAN relaxations and responses to fields and strains, for 1 phase, in our DFT code (96 atoms): 80 s on one H200.", "the phases relaxed again in PBEsol, in our DFT code, with steps from PET-MAD (96 atoms): 46 s on 8 vCPUs (AMD EPYC).", "PBEsol relaxations and responses to fields and strains, for 1 phase, in our DFT code (96 atoms): 63 s on one H200.", "the phases relaxed again in LDA, in our DFT code, with steps from PET-MAD (96 atoms): 54 s on 8 vCPUs (AMD EPYC).", "LDA relaxations and responses to fields and strains, for 1 phase, in our DFT code (96 atoms): 53 s on one H200.", "HSE06 relaxations and responses to fields and strains, for 1 phase, in our DFT code (96 atoms): 187 s on one H200."]}